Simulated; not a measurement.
{"material": "amorphous Ca₀.₇Si₀.₃O₁.₁₁N₀.₁₂ on InP", "family": "amorphous insulators on silicon, germanium and other cubic channels", "design": {"channel": "InP", "host": "Ca", "guest": "Si", "share": 0.3, "nitrogen": 0.1}, "what": "one periodic stack of amorphous Ca₀.₇Si₀.₃O₁.₁₁N₀.₁₂ and InP(001), with two interfaces", "formula": "Ca49In48N10O88P40Si21", "method": "A stack is periodic, with two abrupt interfaces on InP(001), and has no native oxide, interlayer, hydrogen or fixed charge. Both of the channel's faces end in In. The insulator has just enough extra anions to take the electrons of the faces' cut bonds. The insulator was melted and quenched between the faces by the learned potential PET-MAD, with every mass set to 25 u, under restraints that keep the channel whole, its back bonds free of anions, the anions apart and the film unpolarised. Then r²SCAN relaxed it for up to about eight steps at one k-point, with the channel's inner planes held, and lined up the two sides by the potentials at their atoms. The insulator's edges are medians over 6 cells of the glass alone, which PET-MAD quenched and r²SCAN relaxed. They are from PBE0 with 1/ε∞ of exact exchange, in one snapshot of PET-MAD's zero-point and 300 K vibrations. The channel's edges are HSE06's at r²SCAN's lattice, with the valence edge raised as spin–orbit coupling raises r²SCAN's. The code is our DFT code, but for the channel's lattice and spin–orbit shift and the glass's ε∞, which are VASP's.", "check_against_measurements": {"summary": "This method failed its check, against internal photoemission from one group on 12 channels and photoemission from seven groups on silicon. Between channels, a change in the insulator's conduction edge over the channel's valence edge was 0.68 eV off (root mean square), where 0.5 was allowed and predicting no change gives 0.70. A change of insulator was 0.69 eV off for electrons, against 0.64, and 0.87 for holes, against 0.92. Without silica, both were about twice as far off as predicting no change. Against internal photoemission, the conduction edges of insulators other than silica lay 0.5 eV too low on silicon, on average, and 0.5 eV too high on germanium. Barriers for holes were 0.7 eV too high on average, and Al₂O₃'s and HfO₂'s on silicon 0.9 to 2.3 eV too high. Nine of the alloy channels weren't compared, SiGe among them. The channel's gap, which the barrier for electrons subtracts, is unchecked, as are the density, the permittivity and the bonds.", "properties": {}}, "caveats": ["The potential feels no long-range field, and it sets where the ions near the interface end up, and so the interface's dipole. Melting eight pairs again in r²SCAN moved their mean barriers by up to 0.7 eV, and the standard errors leave that out.", "A stack has a gap if r²SCAN gives it over 0.3 eV at its one k-point. The others are averaged in, and the mean is unsound if they are the majority.", "By our own rule, a cell is partly crystallised if its cations' strongest Bragg peak is over half a perfect crystal's. Glassy ones have 0.15 to 0.4 of it, and some lie between.", "The hybrid's gaps of these glasses can miss those of real films by about 2 eV either way. Silica's is 9.9 eV against a measured 8.9 (Afanas'ev and Stesmans, 2000)."], "this_stack": {"electron_barrier_ev": 2.584, "hole_barrier_ev": 1.148, "r2scan_gap_at_one_k_point_ev": 1.544}, "mean_of_all_stacks": {"electron_barrier_ev": 2.645, "hole_barrier_ev": 1.084, "percent_with_a_gap": 90.0}, "partly_crystallised": false, "strongest_bragg_peak_of_the_cations": 0.13, "mean_atom_of_the_channel_faces": {"bonds_to_insulator_anions": 2.25, "bonds_to_insulator_cations": 0.062, "bonds_along_the_face": 0.0, "share_with_under_four_bonds": 0.0}, "largest_force_left_ev_angstrom": 0.248, "quench_ps": 13.8, "structure_from_learned_potential": {"lattice_angstrom": [[11.81, 0.0, 0.0], [0.0, 11.81, 0.0], [0.0, 0.0, 36.029]], "sites_fractional": [["In", 0.0037, 0.0048, 0.4078], ["In", 0.2188, 0.224, 0.4053], ["In", 0.9834, 0.4956, 0.4194], ["In", 0.2909, 0.8053, 0.412], ["In", 0.5283, 0.0201, 0.4054], ["In", 0.75, 0.2623, 0.4071], ["In", 0.5356, 0.5392, 0.4162], ["In", 0.797, 0.7517, 0.4121], ["P", 0.1149, 0.3783, 0.3707], ["P", 0.3819, 0.1327, 0.3691], ["P", 0.1338, 0.8789, 0.3685], ["P", 0.3816, 0.636, 0.3764], ["P", 0.6225, 0.3913, 0.3698], ["P", 0.8754, 0.131, 0.3688], ["P", 0.6457, 0.8744, 0.3713], ["P", 0.8896, 0.6196, 0.3657], ["In", 0.0016, 0.2543, 0.3274], ["In", 0.2551, 0.0048, 0.3271], ["In", 0.0073, 0.7532, 0.3271], ["In", 0.2504, 0.5023, 0.3314], ["In", 0.504, 0.2584, 0.3276], ["In", 0.7535, 0.0029, 0.3277], ["In", 0.5073, 0.7551, 0.3302], ["In", 0.7544, 0.505, 0.3269], ["P", 0.125, 0.125, 0.2868], ["P", 0.375, 0.375, 0.2868], ["P", 0.125, 0.625, 0.2868], ["P", 0.375, 0.875, 0.2868], ["P", 0.625, 0.125, 0.2868], ["P", 0.875, 0.375, 0.2868], ["P", 0.625, 0.625, 0.2868], ["P", 0.875, 0.875, 0.2868], ["In", 0.0, 0.0, 0.2458], ["In", 0.25, 0.25, 0.2458], ["In", 0.0, 0.5, 0.2458], ["In", 0.25, 0.75, 0.2458], ["In", 0.5, 0.0, 0.2458], ["In", 0.75, 0.25, 0.2458], ["In", 0.5, 0.5, 0.2458], ["In", 0.75, 0.75, 0.2458], ["P", 0.125, 0.375, 0.2049], ["P", 0.375, 0.125, 0.2049], ["P", 0.125, 0.875, 0.2049], ["P", 0.375, 0.625, 0.2049], ["P", 0.625, 0.375, 0.2049], ["P", 0.875, 0.125, 0.2049], ["P", 0.625, 0.875, 0.2049], ["P", 0.875, 0.625, 0.2049], ["In", 0.0, 0.25, 0.1639], ["In", 0.25, 0.0, 0.1639], ["In", 0.0, 0.75, 0.1639], ["In", 0.25, 0.5, 0.1639], ["In", 0.5, 0.25, 0.1639], ["In", 0.75, 0.0, 0.1639], ["In", 0.5, 0.75, 0.1639], ["In", 0.75, 0.5, 0.1639], ["P", 0.125, 0.125, 0.1229], ["P", 0.375, 0.375, 0.1229], ["P", 0.125, 0.625, 0.1229], ["P", 0.375, 0.875, 0.1229], ["P", 0.625, 0.125, 0.1229], ["P", 0.875, 0.375, 0.1229], ["P", 0.625, 0.625, 0.1229], ["P", 0.875, 0.875, 0.1229], ["In", 0.005, 0.9947, 0.0812], ["In", 0.2575, 0.2469, 0.0817], ["In", 0.9935, 0.5059, 0.082], ["In", 0.2527, 0.7476, 0.0805], ["In", 0.5015, 0.0005, 0.083], ["In", 0.7571, 0.2447, 0.0818], ["In", 0.5093, 0.4938, 0.0815], ["In", 0.7509, 0.7441, 0.0822], ["P", 0.1289, 0.3797, 0.0435], ["P", 0.3913, 0.1288, 0.0393], ["P", 0.1249, 0.8674, 0.0375], ["P", 0.3903, 0.6242, 0.0385], ["P", 0.6296, 0.3625, 0.0408], ["P", 0.8815, 0.1181, 0.0389], ["P", 0.6273, 0.8766, 0.0429], ["P", 0.8574, 0.6098, 0.0401], ["In", 0.0192, 0.244, 0.0031], ["In", 0.26, 0.001, 0.003], ["In", 0.96, 0.7588, 0.0029], ["In", 0.2527, 0.4996, 0.003], ["In", 0.5494, 0.2127, 0.9926], ["In", 0.7651, 0.9737, 0.9986], ["In", 0.4914, 0.7774, 0.9996], ["In", 0.7597, 0.4479, 0.9908], ["O", 0.9872, 0.8594, 0.6463], ["Ca", 0.9233, 0.2031, 0.8571], ["Ca", 0.7722, 0.2085, 0.5853], ["Ca", 0.8324, 0.1407, 0.694], ["O", 0.8472, 0.0318, 0.8451], ["Si", 0.0134, 0.7368, 0.5488], ["Ca", 0.7877, 0.6611, 0.7451], ["O", 0.0822, 0.6601, 0.5193], ["O", 0.4215, 0.9108, 0.4371], ["Ca", 0.3143, 0.4094, 0.7358], ["O", 0.5778, 0.6827, 0.5238], ["O", 0.1331, 0.4975, 0.4535], ["Ca", 0.8167, 0.3854, 0.7603], ["Ca", 0.2554, 0.6368, 0.4972], ["O", 0.2076, 0.2555, 0.9161], ["O", 0.5566, 0.4461, 0.4656], ["O", 0.9436, 0.2573, 0.5557], ["Ca", 0.4942, 0.4438, 0.9377], ["O", 0.9772, 0.8575, 0.5315], ["Si", 0.5003, 0.3077, 0.6063], ["O", 0.9513, 0.119, 0.4858], ["O", 0.8246, 0.3154, 0.8938], ["O", 0.049, 0.5833, 0.6687], ["Si", 0.8664, 0.9214, 0.6357], ["O", 0.7565, 0.5348, 0.9416], ["Ca", 0.9433, 0.6799, 0.6257], ["Si", 0.2897, 0.2412, 0.9549], ["Si", 0.5424, 0.7296, 0.9089], ["Ca", 0.5921, 0.4836, 0.6927], ["Ca", 0.0903, 0.6971, 0.8583], ["O", 0.8546, 0.842, 0.809], ["N", 0.8762, 0.052, 0.6151], ["O", 0.6469, 0.0782, 0.9679], ["Si", 0.1014, 0.6399, 0.9391], ["O", 0.6326, 0.1441, 0.4352], ["O", 0.2453, 0.8574, 0.6896], ["Ca", 0.3719, 0.837, 0.8318], ["O", 0.2538, 0.4345, 0.5113], ["O", 0.8492, 0.3775, 0.44], ["O", 0.0983, 0.1001, 0.6016], ["Si", 0.1557, 0.0251, 0.8516], ["O", 0.4774, 0.5493, 0.7404], ["Si", 0.9915, 0.1367, 0.6288], ["N", 0.9532, 0.2774, 0.6287], ["Ca", 0.0897, 0.2303, 0.7142], ["N", 0.1793, 0.1525, 0.9737], ["Si", 0.9118, 0.907, 0.8446], ["O", 0.3613, 0.0033, 0.7356], ["Ca", 0.3517, 0.5443, 0.8649], ["Ca", 0.5982, 0.8049, 0.6449], ["O", 0.416, 0.1388, 0.5043], ["Ca", 0.7923, 0.2134, 0.9414], ["Si", 0.8679, 0.5287, 0.5543], ["O", 0.5883, 0.2003, 0.606], ["O", 0.469, 0.8855, 0.6864], ["Ca", 0.5064, 0.3812, 0.817], ["O", 0.8895, 0.8939, 0.4369], ["Ca", 0.251, 0.3221, 0.6309], ["O", 0.5283, 0.7781, 0.5859], ["O", 0.2745, 0.7141, 0.8625], ["O", 0.64, 0.6385, 0.7863], ["O", 0.4758, 0.8407, 0.8914], ["O", 0.4103, 0.8298, 0.52], ["O", 0.9808, 0.6289, 0.9606], ["O", 0.4501, 0.7555, 0.7705], ["O", 0.2135, 0.6246, 0.9655], ["O", 0.6497, 0.1829, 0.7118], ["O", 0.5803, 0.0863, 0.775], ["O", 0.4591, 0.255, 0.7405], ["Si", 0.9443, 0.4946, 0.823], ["N", 0.2906, 0.0174, 0.8356], ["Ca", 0.4368, 0.5682, 0.6144], ["Ca", 0.3332, 0.1426, 0.7786], ["Si", 0.1948, 0.3906, 0.4733], ["O", 0.7869, 0.826, 0.6139], ["N", 0.8719, 0.8708, 0.9685], ["Ca", 0.999, 0.0513, 0.5496], ["Ca", 0.5556, 0.8086, 0.4747], ["N", 0.2567, 0.5241, 0.6324], ["O", 0.3751, 0.893, 0.9726], ["O", 0.0327, 0.0997, 0.6708], ["O", 0.1756, 0.0333, 0.9044], ["Ca", 0.4876, 0.1691, 0.6771], ["O", 0.0994, 0.2892, 0.4828], ["Ca", 0.564, 0.0808, 0.5376], ["Ca", 0.264, 0.2439, 0.5397], ["O", 0.9369, 0.3562, 0.8159], ["O", 0.8745, 0.541, 0.8604], ["O", 0.2054, 0.2725, 0.759], ["Ca", 0.4786, 0.2625, 0.462], ["Ca", 0.3274, 0.1855, 0.8693], ["Ca", 0.7914, 0.7234, 0.9302], ["O", 0.6342, 0.3275, 0.9574], ["Si", 0.3467, 0.9526, 0.6941], ["Si", 0.0848, 0.1476, 0.4782], ["O", 0.1364, 0.3466, 0.5815], ["O", 0.1574, 0.0921, 0.5126], ["O", 0.8782, 0.8213, 0.8802], ["Ca", 0.9989, 0.9206, 0.919], ["O", 0.0786, 0.5245, 0.8247], ["Ca", 0.1438, 0.3319, 0.8136], ["Ca", 0.3019, 0.7737, 0.9216], ["O", 0.8759, 0.5566, 0.7889], ["Ca", 0.7727, 0.0377, 0.4776], ["O", 0.2333, 0.5927, 0.7081], ["O", 0.3286, 0.3658, 0.9695], ["Ca", 0.308, 0.9746, 0.4883], ["Ca", 0.1678, 0.5419, 0.5756], ["Ca", 0.703, 0.4572, 0.8864], ["Ca", 0.0187, 0.7782, 0.47], ["Ca", 0.9368, 0.4572, 0.9199], ["Si", 0.8296, 0.8962, 0.719], ["Ca", 0.3934, 0.697, 0.7049], ["O", 0.3266, 0.0551, 0.6644], ["Si", 0.1251, 0.1418, 0.9273], ["O", 0.904, 0.638, 0.4491], ["O", 0.404, 0.1704, 0.9438], ["O", 0.8816, 0.6702, 0.5552], ["O", 0.1659, 0.39, 0.6861], ["O", 0.9135, 0.788, 0.7187], ["Ca", 0.5319, 0.9164, 0.7467], ["Si", 0.18, 0.5253, 0.6714], ["Ca", 0.1546, 0.9676, 0.6432], ["O", 0.2925, 0.3247, 0.4483], ["O", 0.3375, 0.3063, 0.825], ["Ca", 0.5057, 0.9818, 0.9366], ["O", 0.9011, 0.3425, 0.9742], ["Ca", 0.7532, 0.5316, 0.466], ["O", 0.1026, 0.5509, 0.9054], ["O", 0.53, 0.6401, 0.6635], ["N", 0.7761, 0.4724, 0.5265], ["Ca", 0.8623, 0.293, 0.502], ["O", 0.4482, 0.6322, 0.9192], ["O", 0.6477, 0.6699, 0.4366], ["O", 0.4424, 0.5637, 0.8123], ["O", 0.5917, 0.7818, 0.9494], ["N", 0.1318, 0.0991, 0.4364], ["O", 0.1117, 0.7691, 0.9231], ["O", 0.5475, 0.4238, 0.5873], ["O", 0.9167, 0.2916, 0.7189], ["O", 0.7117, 0.8572, 0.7391], ["O", 0.4683, 0.3399, 0.6507], ["Si", 0.999, 0.3386, 0.5879], ["N", 0.0552, 0.9226, 0.8492], ["Ca", 0.9257, 0.4246, 0.676], ["O", 0.3809, 0.27, 0.5872], ["O", 0.0787, 0.7253, 0.5874], ["O", 0.6486, 0.683, 0.8851], ["Ca", 0.7671, 0.6892, 0.8337], ["Si", 0.4672, 0.7354, 0.5474], ["O", 0.2116, 0.7916, 0.4623], ["Ca", 0.719, 0.7991, 0.5533], ["O", 0.7262, 0.1681, 0.5241], ["O", 0.8715, 0.0127, 0.7383], ["Ca", 0.0905, 0.7462, 0.7026], ["Si", 0.505, 0.6278, 0.778], ["O", 0.99, 0.1423, 0.9258], ["O", 0.6616, 0.9235, 0.5099], ["O", 0.5137, 0.4174, 0.8787], ["Si", 0.5875, 0.2075, 0.752], ["Ca", 0.763, 0.0032, 0.789], ["O", 0.7729, 0.505, 0.7076], ["O", 0.649, 0.3035, 0.7775], ["O", 0.7932, 0.9364, 0.6757], ["N", 0.9534, 0.4802, 0.5869], ["O", 0.3778, 0.6302, 0.5536], ["Ca", 0.5714, 0.4896, 0.5297], ["O", 0.1131, 0.1603, 0.8478]]}, "structure_after_r2scan": {"lattice_angstrom": [[11.81, 0.0, 0.0], [0.0, 11.81, 0.0], [0.0, 0.0, 36.029]], "sites_fractional": [["In", 0.998, 0.0031, 0.4088], ["In", 0.2115, 0.2188, 0.4043], ["In", 0.9737, 0.4959, 0.42], ["In", 0.2781, 0.8024, 0.4128], ["In", 0.5204, 0.0178, 0.4061], ["In", 0.7439, 0.2602, 0.407], ["In", 0.5265, 0.5389, 0.416], ["In", 0.7878, 0.7493, 0.4125], ["P", 0.1084, 0.3771, 0.3711], ["P", 0.378, 0.1324, 0.3688], ["P", 0.1277, 0.8799, 0.368], ["P", 0.3746, 0.636, 0.376], ["P", 0.6182, 0.3912, 0.3698], ["P", 0.8723, 0.1305, 0.3691], ["P", 0.6405, 0.8739, 0.3717], ["P", 0.8855, 0.6199, 0.3661], ["In", 0.9993, 0.2523, 0.3273], ["In", 0.2533, 0.003, 0.3272], ["In", 0.0049, 0.7513, 0.3272], ["In", 0.2471, 0.4991, 0.3318], ["In", 0.5027, 0.2572, 0.3276], ["In", 0.7513, 0.0011, 0.3281], ["In", 0.5042, 0.753, 0.3307], ["In", 0.7524, 0.5028, 0.3272], ["P", 0.125, 0.125, 0.2868], ["P", 0.375, 0.375, 0.2868], ["P", 0.125, 0.625, 0.2868], ["P", 0.375, 0.875, 0.2868], ["P", 0.625, 0.125, 0.2868], ["P", 0.875, 0.375, 0.2868], ["P", 0.625, 0.625, 0.2868], ["P", 0.875, 0.875, 0.2868], ["In", 0.0, 0.0, 0.2458], ["In", 0.25, 0.25, 0.2458], ["In", 0.0, 0.5, 0.2458], ["In", 0.25, 0.75, 0.2458], ["In", 0.5, 0.0, 0.2458], ["In", 0.75, 0.25, 0.2458], ["In", 0.5, 0.5, 0.2458], ["In", 0.75, 0.75, 0.2458], ["P", 0.125, 0.375, 0.2049], ["P", 0.375, 0.125, 0.2049], ["P", 0.125, 0.875, 0.2049], ["P", 0.375, 0.625, 0.2049], ["P", 0.625, 0.375, 0.2049], ["P", 0.875, 0.125, 0.2049], ["P", 0.625, 0.875, 0.2049], ["P", 0.875, 0.625, 0.2049], ["In", 0.0, 0.25, 0.1639], ["In", 0.25, 0.0, 0.1639], ["In", 0.0, 0.75, 0.1639], ["In", 0.25, 0.5, 0.1639], ["In", 0.5, 0.25, 0.1639], ["In", 0.75, 0.0, 0.1639], ["In", 0.5, 0.75, 0.1639], ["In", 0.75, 0.5, 0.1639], ["P", 0.125, 0.125, 0.1229], ["P", 0.375, 0.375, 0.1229], ["P", 0.125, 0.625, 0.1229], ["P", 0.375, 0.875, 0.1229], ["P", 0.625, 0.125, 0.1229], ["P", 0.875, 0.375, 0.1229], ["P", 0.625, 0.625, 0.1229], ["P", 0.875, 0.875, 0.1229], ["In", 0.0052, 0.9935, 0.0809], ["In", 0.2547, 0.2481, 0.0805], ["In", 0.9956, 0.5021, 0.081], ["In", 0.2518, 0.7461, 0.0802], ["In", 0.5026, 0.9991, 0.0829], ["In", 0.7573, 0.2446, 0.082], ["In", 0.5067, 0.4952, 0.0814], ["In", 0.7513, 0.7429, 0.0822], ["P", 0.1183, 0.3684, 0.0403], ["P", 0.3903, 0.126, 0.0391], ["P", 0.1202, 0.8615, 0.0372], ["P", 0.3827, 0.6179, 0.0371], ["P", 0.6276, 0.3626, 0.0415], ["P", 0.8747, 0.1126, 0.0394], ["P", 0.6221, 0.8697, 0.0427], ["P", 0.8538, 0.6049, 0.0402], ["In", 0.0022, 0.2332, 0.9983], ["In", 0.2571, 0.9948, 0.0042], ["In", 0.9527, 0.7527, 0.0017], ["In", 0.2453, 0.4899, 0.0015], ["In", 0.5461, 0.2114, 0.9948], ["In", 0.7591, 0.9691, 0.9988], ["In", 0.4844, 0.7719, 0.9991], ["In", 0.7507, 0.4507, 0.9906], ["O", 0.9477, 0.8784, 0.6475], ["Ca", 0.8757, 0.1993, 0.8466], ["Ca", 0.7539, 0.2241, 0.5843], ["Ca", 0.8033, 0.1343, 0.6955], ["O", 0.8213, 0.0162, 0.8441], ["Si", 0.9816, 0.7466, 0.5507], ["Ca", 0.7441, 0.6459, 0.7426], ["O", 0.0574, 0.666, 0.524], ["O", 0.4086, 0.9096, 0.4364], ["Ca", 0.267, 0.4584, 0.7524], ["O", 0.538, 0.6782, 0.5243], ["O", 0.1236, 0.4972, 0.4539], ["Ca", 0.7838, 0.3775, 0.7593], ["Ca", 0.2259, 0.6279, 0.4991], ["O", 0.1894, 0.2496, 0.9177], ["O", 0.5484, 0.4449, 0.4649], ["O", 0.9391, 0.2738, 0.5545], ["Ca", 0.482, 0.4378, 0.9355], ["O", 0.9515, 0.8654, 0.531], ["Si", 0.4765, 0.3075, 0.6045], ["O", 0.9424, 0.1215, 0.4829], ["O", 0.8081, 0.3055, 0.8915], ["O", 0.0206, 0.5978, 0.6679], ["Si", 0.8267, 0.935, 0.6354], ["O", 0.7413, 0.5269, 0.9395], ["Ca", 0.9026, 0.6986, 0.6305], ["Si", 0.2837, 0.2308, 0.9537], ["Si", 0.5271, 0.7251, 0.9086], ["Ca", 0.5572, 0.4836, 0.687], ["Ca", 0.0751, 0.69, 0.8574], ["O", 0.8369, 0.825, 0.809], ["N", 0.8363, 0.071, 0.6206], ["O", 0.6403, 0.0751, 0.9688], ["Si", 0.0871, 0.6281, 0.9378], ["O", 0.6276, 0.1419, 0.4347], ["O", 0.2063, 0.8653, 0.6921], ["Ca", 0.3486, 0.8396, 0.8336], ["O", 0.25, 0.4283, 0.5092], ["O", 0.8397, 0.3773, 0.4402], ["O", 0.0603, 0.1044, 0.6016], ["Si", 0.1224, 0.0216, 0.8508], ["O", 0.443, 0.5654, 0.7337], ["Si", 0.9597, 0.1485, 0.6302], ["N", 0.9243, 0.2889, 0.6276], ["Ca", 0.0637, 0.2426, 0.7161], ["N", 0.1831, 0.1395, 0.9746], ["Si", 0.8894, 0.8936, 0.8448], ["O", 0.3412, 0.0159, 0.7336], ["Ca", 0.3395, 0.5353, 0.8623], ["Ca", 0.5695, 0.8165, 0.6446], ["O", 0.4149, 0.137, 0.5], ["Ca", 0.775, 0.2122, 0.9412], ["Si", 0.8447, 0.536, 0.5548], ["O", 0.5649, 0.2084, 0.5922], ["O", 0.4292, 0.8746, 0.6867], ["Ca", 0.481, 0.3592, 0.8147], ["O", 0.8812, 0.8926, 0.4366], ["Ca", 0.2378, 0.343, 0.6356], ["O", 0.4983, 0.7818, 0.5857], ["O", 0.2608, 0.7045, 0.8623], ["O", 0.6021, 0.6074, 0.7873], ["O", 0.4589, 0.8368, 0.892], ["O", 0.3914, 0.8446, 0.52], ["O", 0.9686, 0.6184, 0.9604], ["O", 0.4257, 0.7495, 0.7793], ["O", 0.2019, 0.6107, 0.963], ["O", 0.6215, 0.1653, 0.7181], ["O", 0.562, 0.0563, 0.78], ["O", 0.448, 0.243, 0.7552], ["Si", 0.9217, 0.4929, 0.819], ["N", 0.2571, 0.0169, 0.8352], ["Ca", 0.4172, 0.5839, 0.6105], ["Ca", 0.2969, 0.145, 0.7814], ["Si", 0.19, 0.3883, 0.4711], ["O", 0.7551, 0.8408, 0.6107], ["N", 0.8605, 0.8622, 0.9679], ["Ca", 0.9743, 0.0597, 0.5482], ["Ca", 0.5338, 0.8057, 0.4745], ["N", 0.2474, 0.5513, 0.643], ["O", 0.3679, 0.8866, 0.9727], ["O", 0.0081, 0.115, 0.6716], ["O", 0.1421, 0.0331, 0.9034], ["Ca", 0.4438, 0.1721, 0.6913], ["O", 0.0943, 0.2879, 0.4808], ["Ca", 0.5567, 0.0846, 0.5361], ["Ca", 0.2254, 0.2603, 0.5443], ["O", 0.9139, 0.3551, 0.812], ["O", 0.8551, 0.5343, 0.8576], ["O", 0.1804, 0.2883, 0.7615], ["Ca", 0.4681, 0.2628, 0.4593], ["Ca", 0.311, 0.1682, 0.8726], ["Ca", 0.7742, 0.7168, 0.9298], ["O", 0.6173, 0.3222, 0.9567], ["Si", 0.3146, 0.9534, 0.6941], ["Si", 0.0773, 0.1468, 0.4776], ["O", 0.1185, 0.3712, 0.5876], ["O", 0.1428, 0.0958, 0.5141], ["O", 0.8562, 0.8117, 0.8808], ["Ca", 0.9839, 0.9096, 0.9182], ["O", 0.0563, 0.5234, 0.8202], ["Ca", 0.1174, 0.3236, 0.8186], ["Ca", 0.2882, 0.7629, 0.9224], ["O", 0.8471, 0.5528, 0.786], ["Ca", 0.7639, 0.0308, 0.4768], ["O", 0.1852, 0.6023, 0.7157], ["O", 0.3247, 0.3542, 0.9687], ["Ca", 0.2987, 0.9867, 0.4877], ["Ca", 0.1369, 0.5732, 0.5865], ["Ca", 0.688, 0.4503, 0.8834], ["Ca", 0.004, 0.7782, 0.4716], ["Ca", 0.9199, 0.4487, 0.9177], ["Si", 0.7871, 0.8807, 0.7152], ["Ca", 0.3505, 0.6874, 0.6925], ["O", 0.2978, 0.0548, 0.6641], ["Si", 0.1112, 0.1362, 0.9314], ["O", 0.8922, 0.6363, 0.4501], ["O", 0.3912, 0.16, 0.9374], ["O", 0.8507, 0.678, 0.5544], ["O", 0.1218, 0.4029, 0.6855], ["O", 0.8628, 0.7669, 0.71], ["Ca", 0.4964, 0.9017, 0.7476], ["Si", 0.1466, 0.5384, 0.6763], ["Ca", 0.1199, 0.9762, 0.6442], ["O", 0.2855, 0.3269, 0.4447], ["O", 0.3091, 0.2955, 0.8303], ["Ca", 0.4981, 0.9786, 0.937], ["O", 0.8845, 0.3429, 0.9731], ["Ca", 0.7411, 0.5297, 0.4663], ["O", 0.0845, 0.5413, 0.9034], ["O", 0.5128, 0.6453, 0.659], ["N", 0.7558, 0.4721, 0.5275], ["Ca", 0.8528, 0.2931, 0.5012], ["O", 0.4344, 0.6273, 0.9196], ["O", 0.6369, 0.6695, 0.4369], ["O", 0.3892, 0.53, 0.8012], ["O", 0.5811, 0.7762, 0.9486], ["N", 0.1305, 0.0932, 0.4373], ["O", 0.0975, 0.7583, 0.9225], ["O", 0.5173, 0.4317, 0.5882], ["O", 0.8863, 0.2887, 0.7185], ["O", 0.6755, 0.8417, 0.7388], ["O", 0.4593, 0.3223, 0.6509], ["Si", 0.9798, 0.354, 0.5894], ["N", 0.0322, 0.9097, 0.8495], ["Ca", 0.8987, 0.4263, 0.6761], ["O", 0.3495, 0.2816, 0.5891], ["O", 0.0382, 0.743, 0.591], ["O", 0.6304, 0.6773, 0.8838], ["Ca", 0.7412, 0.6769, 0.8316], ["Si", 0.4331, 0.7444, 0.5473], ["O", 0.1953, 0.7809, 0.4618], ["Ca", 0.6859, 0.7981, 0.5529], ["O", 0.7302, 0.1599, 0.5241], ["O", 0.8431, 0.9894, 0.7352], ["Ca", 0.0528, 0.7541, 0.7077], ["Si", 0.4687, 0.6171, 0.776], ["O", 0.9784, 0.1443, 0.9408], ["O", 0.6455, 0.9191, 0.5075], ["O", 0.5, 0.4191, 0.8751], ["Si", 0.5734, 0.1818, 0.7607], ["Ca", 0.7406, 0.9787, 0.7878], ["O", 0.7352, 0.4926, 0.7061], ["O", 0.6475, 0.2667, 0.7871], ["O", 0.742, 0.9309, 0.6741], ["N", 0.9304, 0.4937, 0.588], ["O", 0.3324, 0.6509, 0.5555], ["Ca", 0.5537, 0.4853, 0.529], ["O", 0.0653, 0.1498, 0.8453]]}, "definitions": "The barrier for holes is the channel's valence edge less the insulator's, and that for electrons is the insulator's conduction edge less the channel's. By our own rule, the glass's valence edge passes over one filled level for every 20 anions, which in oxides usually puts it 0.2 to 0.7 eV under the highest, and with nitrogen can put it further. Its conduction edge passes over up to as many empty levels that are spread over fewer than ten atoms.", "run_times": ["r²SCAN and HSE06 on the channel's crystal in our DFT code (8 atoms): 28 s on 16 vCPUs (AMD EPYC).", "melt, quench and vibrations of the glass with PET-MAD, 6 runs (112 atoms): 1,668 to 2,996 s each on 4 vCPUs (AMD EPYC, Intel Xeon).", "r²SCAN relaxation of the glass in our DFT code, 6 runs (112 atoms): 234 to 1,024 s each on 16 vCPUs (AMD EPYC, Intel Xeon).", "levels of the glass in our DFT code, once with HSE06 and twice with dielectric-dependent PBE0, 6 runs (112 atoms): 234 to 1,181 s each on 16 vCPUs (AMD EPYC, Intel Xeon).", "melt and quench of the insulator on the channel with PET-MAD, 10 runs (256 atoms): 764 to 1,571 s each on 16 vCPUs (AMD EPYC, Intel Xeon).", "r²SCAN relaxation of the stack in our DFT code, 10 runs (256 atoms): 234 to 544 s each on 16 vCPUs (AMD EPYC, Intel Xeon)."]}